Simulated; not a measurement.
{"formula": "KLu(CO3)2", "space_group": "C2/c", "property": "effective masses", "method": {"name": "r²SCAN without spin–orbit coupling or phonons, as the bare bands' conductivity masses, averaged over each edge's carriers at 300 K", "program": "The DFT code and BoltzTraP2 26.3.1", "known_error": "We have no test on bands as narrow as its holes', whose masses depend strongly on the functional, and whose real carriers often hop as small polarons, while in our tests the electrons' masses of 12 semiconductors were 8% off HSE06's."}, "notes": ["A carrier's mass is the harmonic mean over directions.", "The distance to the next band is the least at one k-point, among the states within 0.1 eV of the edge.", "r²SCAN puts lutetium's filled 4f level too high, so it may form the valence top here or mix into it, where a real crystal's doesn't.", "Coordinates of k are in the reciprocal axes of the conventional cell.", "The remaining notes are on the crystal's structure and ground state.", "The gap in r²SCAN is typically 20 to 30% too narrow, by our tests."], "structure": {"cell": {"a": 8.33, "b": 9.412, "c": 6.841, "beta": 110.12}, "sites": [["K", "4e", 0, 0.1202, 0.25], ["Lu", "4e", 0, 0.5926, 0.25], ["C", "8f", 0.2294, 0.374, 0.2506], ["O", "8f", 0.0813, 0.3811, 0.1008], ["O", "8f", 0.173, 0.2317, 0.7301], ["O", "8f", 0.2351, 0.022, 0.6206]], "relaxed_in": "r²SCAN", "starting_structure": "a calculated one from the Materials Project"}, "values": {"electron_mass_mₑ": 1.3, "electron_masses_by_direction_mₑ": {"at 5° from the normal to the bc plane": 1.0, "along b": 1.1, "at 5° from c": 2.8}, "electron_density_of_states_mass_mₑ": 1.4, "effective_density_of_conduction_states_at_300_K_per_cm3": 4.2e+19, "conduction_bottom_at": "zone-boundary point k = (0, 1, 0)", "distance_to_the_next_conduction_band_eV": 0.24, "hole_mass_mₑ": 3.4, "hole_masses_by_direction_mₑ": {"at 8° from [101]": 2.3, "along b": 2.4, "at 4° from [10−1]": 30}, "hole_density_of_states_mass_mₑ": 7.1, "effective_density_of_valence_states_at_300_K_per_cm3": 4.7e+20, "valence_top_at": "zone-boundary point k = (0, 1, 0)", "distance_to_the_next_valence_band_eV": 0.14}, "ground_state": {"method": "r²SCAN", "program": "dft", "energy_above_hull_meV_per_atom": 0, "magnetic_order": "none"}, "run_times": {"this_property": ["r²SCAN single point with band energies, 5 runs (20 atoms, 45 k-points): from 9 s (bands at 63 k-points) to 22 s (bands at 320 k-points) on 16 vCPUs (AMD EPYC), summing to 88 s.", "r²SCAN single point with band energies, 2 runs (20 atoms, 45 k-points): 9 s (bands at 5 k-points) and 9 s (bands at 1 k-point) on 4 vCPUs (AMD EPYC).", "BoltzTraP2, band interpolation and Boltzmann transport (20 atoms, 6 bands, 579 irreducible k-points): 23 s on 4 vCPUs (Intel Xeon).", "Together these used 26 vCPU-minutes."]}}